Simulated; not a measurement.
{"formula": "Pb0.244Sr0.756Se", "space_group": "Fm-3m", "property": "random alloy", "of": {"alloy": "Pb1-xSrxSe", "x": 0.756}, "method": {"name": "r²SCAN+rVV10 on a special quasirandom cell of 90 atoms, at 0 K and without the entropy of mixing; the gap is HSE06's without spin–orbit coupling, self-consistent on one k-point, plus what a dense mesh adds in the end members, and with degenerate band edges averaged", "program": "The DFT code, and icet 4.0 for the arrangement", "known_error": "In our tests on seven alloys with a gap and no moments, whose interaction parameters were between 0 and 0.25 eV, those lay 0.03 eV from measured or fitted values on average, usually above."}, "notes": ["The distances are means over each shared site's 6 nearest atoms.", "Our list of phases has no other structure of this formula, so none was compared."], "structure": {"cell": {"a": 6.222}, "sites": [[{"Pb": 0.244, "Sr": 0.756}, "4a", 0, 0, 0], ["Se", "4b", 0.5, 0.5, 0.5]], "relaxed_in": "r²SCAN+rVV10", "starting_structure": "one between the relaxed PbSe and SrSe, both begun in the structure of PbSe, which is a measured one from the Crystallography Open Database"}, "values": {"band_gap_eV": null, "end_members_gaps_in_this_structure_eV": {"PbSe": 0.72, "SrSe": 3.06}, "mixing_energy_meV_per_atom": 5.3, "interaction_parameter_eV_per_shared_site": 0.057, "formation_energy_eV_per_atom": -1.963, "density_g_per_cm3": 5.4, "volume_Å3_per_atom": 30.11, "volume_above_vegards_law_percent": 0.2, "mean_nearest_neighbour_distances_Å": {"Pb–Se": 3.11, "Sr–Se": 3.11}}, "ground_state": {"method": "r²SCAN+rVV10", "program": "dft", "energy_above_hull_meV_per_atom": 8}, "notes_on_the_results": {"notes": ["Its gap in HSE06 has no value. Taken as they stand, this cell's levels give 3.11 eV, but that is 0.6 eV above the line between the end members' gaps, and so small a cell probably lacks the clusters that would narrow it.", "The structure is the supercell's average, in PbSe's symmetry, and the atoms lie up to 0.04 Å from its sites. A learned potential took the relaxation's first steps, and DFT finished it.", "The formation energy is relative to fcc Pb, fcc Sr (ferromagnetic in r²SCAN+rVV10, unlike the real metal; the moments lower it by about 8 meV per atom) and trigonal Se."]}, "run_times": {"this_property": ["r²SCAN+rVV10 single point, 8 runs (2 atoms): from 1 s (9×9×9 k-mesh) to 7 s (360 k-points) on 4 vCPUs, summing to 35 s.", "r²SCAN+rVV10 relaxation, 4 runs (2 atoms): from 4 s (5×5×5 k-mesh, 2 steps) to 17 s (4×4×4 k-mesh, 6 steps) on 4 vCPUs, summing to 33 s.", "r²SCAN+rVV10 relaxation (90 atoms, 2×2×2 k-mesh, 4 steps): 45 min on 16 vCPUs (Intel Xeon).", "r²SCAN+rVV10 single point with band energies, 6 runs (2 atoms): from 2 s (7×7×7 k-mesh, bands at 3 k-points) to 5 s (5×5×5 k-mesh, bands at 6 k-points) on 4 vCPUs, summing to 19 s.", "r²SCAN+rVV10 single point with band energies (90 atoms, 1 k-point, bands at 4 k-points): 7.4 min on 16 vCPUs (Intel Xeon).", "r²SCAN+rVV10+SOC single point with band energies, 3 runs (2 atoms): from 7 s (6×6×6 k-mesh, bands at 6 k-points) to 13 s (45 k-points, bands at 3 k-points) on 4 vCPUs (Intel Xeon), summing to 32 s.", "The learned potential PET-MAD, first guess at the structure, which DFT may not use (2 atoms): 9 s on 4 vCPUs (AMD EPYC).", "The learned potential PET-MAD, relaxations of the shaken end members, with the choice of their supercell (90 atoms): 29 s on 4 vCPUs (Intel Xeon).", "HSE06 single point with band energies, 4 runs (2 atoms, bands at 3 k-points): from 10 s (45 k-points) to 27 s (5×5×5 k-mesh) on 16 vCPUs, summing to 74 s.", "icet and the learned potential PET-MAD, search for a special quasirandom structure, and its relaxation to start DFT from (90 atoms): 32 s on 4 vCPUs (Intel Xeon).", "HSE06 single point with unfolded bands (90 atoms, 1 k-point, bands at 2 k-points): 32 min on 32 vCPUs (AMD EPYC).", "Together these used 31 vCPU-hours.", "Of these, the runs added for a random alloy's supercell used 31 vCPU-hours.", "Its runs, timed or not, include those on its pure end members."]}}